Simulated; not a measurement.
{"formula": "ZrCo4In", "space_group": "F-43m", "property": "magnetic moments under pressure", "method": {"name": "r²SCAN, from cells of slightly less and more volume with the shape and atoms relaxed, at 0 K", "program": "dft", "known_error": "In our tests of r²SCAN on three strongly magnetic metals, the net moment's fall with pressure was within 12% of the measured one in two of them, but three times too small in YFe₂, and in 29 crystals whose d ln m/d ln V was 1 or more, another meta-GGA found no magnetic order in half, and typically differed by a factor of two in the rest."}, "notes": ["The remaining notes are on the crystal's structure and ground state.", "r²SCAN puts the magnetic metals Cr, Fe and Co too low in energy beside many of their compounds, so one that has been made can seem unstable, most of all where that element is among its competing phases.", "r²SCAN can give a metal moments that are too large, or that the real one lacks, and can choose the wrong order."], "caution": "Some of these results are doubtful; see the notes after them.", "structure": {"cell": {"a": 6.949}, "sites": [["Zr", "4a", 0, 0, 0], ["Co", "16e", 0.6262, 0.6262, 0.6262], ["In", "4c", 0.25, 0.25, 0.25]], "relaxed_in": "r²SCAN", "starting_structure": "a calculated one from the Alexandria database"}, "values": {"log_moment_slope_with_log_volume": null, "hydrostatic_bulk_modulus_GPa": 142}, "ground_state": {"method": "r²SCAN", "program": "dft", "energy_above_hull_meV_per_atom": 37, "magnetic_order": "ferromagnetic"}, "notes_on_the_results": {"notes": ["With 2% less and more volume (steps of 0.02 in ln V), and the shape and atoms relaxed, in the same magnetic order, the pressure changes by +2.75 and −2.93 GPa, which is a bulk modulus of 142 GPa.", "The integral of the spin density's size, which is 1.42 μB per atom, changes by −4.03% when squeezed and by +2.16% when stretched. Those make no single slope, as where the spin state changes. The squeezed side alone gives a d ln m/d ln V of 2.02 and the stretched side 1.08, and neither counts as a result.", "Its elastic constants didn't settle whether the structure is mechanically stable, and these results are for it with its symmetry kept."]}, "run_times": {"this_property": ["r²SCAN relaxation in a fixed cell, 3 runs (6 atoms, 1,024 k-points, spin-polarised): from 8 s (1 step) to 13 s (3 steps) on 16 vCPUs (AMD EPYC), summing to 33 s."]}}